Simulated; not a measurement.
{"formula": "Cs3MnH6", "space_group": "Fm-3m", "property": "plasma frequency and Fermi velocity", "method": {"name": "r²SCAN", "program": "The DFT code and BoltzTraP2 26.3.1", "known_error": "In our tests on 28 metals, its plasma frequencies missed the measured ones by 13% in the median and were mostly too high, most of all in the magnets Fe and FeSn, at 1.7 and 2.6 times the measured."}, "notes": ["BoltzTraP2 interpolated the bands from 104 irreducible k-points. The sums over the Fermi surface are at 300 K, without spin–orbit coupling. The plasma frequency is Drude's, unscreened. All electrons are taken to have one mean free path λ, which isn't calculated. Correlations that make electrons heavier are left out.", "These are the figures of the magnetic order that is given, and can change much with that order.", "The remaining notes are on the crystal's structure and ground state.", "r²SCAN can give a metal moments that are too large, or that the real one lacks, and can choose the wrong order."], "values": {"plasma_frequency_eV": 1.81, "rms_fermi_velocity_1e5_m_per_s": 3.36, "resistivity_times_mean_free_path_1e-16_ohm_m2": 52.3, "spin_polarisation_of_current_percent": 100}, "structure": {"cell": {"a": 9.29}, "sites": [["Cs", "4a", 0, 0, 0], ["Cs", "8c", 0.25, 0.25, 0.25], ["Mn", "4b", 0.5, 0.5, 0.5], ["H", "24e", 0.3106, 0, 0]], "relaxed_in": "r²SCAN", "starting_structure": "a calculated one from the Alexandria database"}, "ground_state": {"method": "r²SCAN", "program": "dft", "energy_above_hull_meV_per_atom": 49, "magnetic_order": "ferromagnetic"}, "notes_on_the_results": {"notes": ["The mean plasma frequency is 1.81 eV for the majority spin and 0.02 eV for the minority spin, which add in squares. In these sums the two spins have 0.22 and 0.00 states per eV and atom. With one relaxation time, the current's spin polarisation is 100%, in favour of the majority spin."]}, "run_times": {"this_property": ["r²SCAN single point with band energies (10 atoms, 432 k-points, bands at 20 k-points, spin-polarised): 18 s on 4 vCPUs (Intel Xeon).", "r²SCAN single point with band energies, 4 runs (10 atoms, 432 k-points, spin-polarised): from 8 s (bands at 45 k-points) to 11 s (bands at 320 k-points) on 16 vCPUs, summing to 41 s.", "BoltzTraP2, band interpolation and Boltzmann transport, 3 runs (10 atoms, 3 bands): from 3 s (20 irreducible k-points) to 3 s (104 irreducible k-points) on 4 vCPUs (AMD EPYC), summing to 9 s.", "Together these used 13 vCPU-minutes."]}}